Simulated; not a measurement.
{"formula": "LiPr2OsO6", "space_group": "P2_1/c", "property": "Mössbauer parameters", "of": {"nucleus": "189Os"}, "method": {"name": "r²SCAN", "program": "our DFT code", "known_error": "These runs use our DFT code's usual PAW data, as the ground state did."}, "notes": ["The parameters are for atoms at rest. Velocities are for the γ ray of 36.2 keV. The coupling is eQVzz, for the ground level's tabulated quadrupole moment Q of +860 mb (Stone, IAEA, INDC(NDS)-0833, 2021).", "The hyperfine field rests on the calculated magnetic order, leaves out its orbital and dipolar parts, which can be as large, and isn't given as a value. It has hardly been tested at this nucleus, and may be several times off.", "The isomer shift is against a source of ¹⁸⁹Ir, from the density at the nucleus by a straight line that is fitted to the measured shifts of 5 sites. So few sites, none of them in an alloy, make the known error itself unsure, and three of them are complex ions, which we calculated in salts of our own choice. We haven't compared this nucleus's calculated couplings with measured ones. Any hyperfine field from the 4f moments of Pr is left out.", "Spin–orbit coupling is left out, which can move the gradients at and beside Os. In our tests it moved some heavy elements' by next to nothing, and Bi's in Bi₂Se₃ by over half.", "The gradients are those of the magnetic state, whose order, uneven filling of the orbitals or slight distortion can give a site a gradient or an asymmetry that the structure's symmetry forbids.", "The gradient at Os depends on how its open d shell is filled, which spin–orbit coupling, left out here, can change. In our tests on four salts of Fe with nearly degenerate d orbitals, the splittings were mostly 1.6 to 3 times too large.", "Where the asymmetry is near 1, the signs and Vzz's axis say little.", "A range runs over a site's atoms, which the magnetic state makes differ.", "The remaining notes are on the crystal's structure and ground state.", "Pr is calculated as trivalent, with its 4f electrons held in the core, so their moment and levels are left out. Its PAW file is pslibrary's, regenerated with an added f projector that was set by agreement with VASP.", "Pr's filled 4f level can really lie above the anions' bands, and narrow the gap greatly.", "With spin–orbit coupling a gap in r²SCAN is usually too narrow, so it needn't be nearer the real one than the gap without.", "The ground state's values with spin–orbit coupling are our DFT code's without it, plus the changes that VASP finds in r²SCAN, since our DFT code can't add it with our PAW files that hold 4f electrons in the core.", "The magnetic orders were compared without spin–orbit coupling, which is strong on Os, and can change which is lowest.", "r²SCAN can choose the wrong magnetic order, or give one to a crystal that really has none."], "caution": "The crystal's structure or ground state is in some doubt; see the notes after the results.", "values": {"sites": {"Os": {"isomer_shift_mm_per_s": -0.23, "quadrupole_coupling_mm_per_s": {"from": -1.62, "to": 1.84}, "Vzz_1e21_V_per_m2": {"from": -2.27, "to": 2.59}, "asymmetry": {"from": 0.87, "to": 0.91}, "contact_hyperfine_field_T": null}}}, "structure": {"cell": {"a": 5.486, "b": 5.748, "c": 9.505, "beta": 124.84}, "sites": [["Li", "2a", 0, 0, 0], ["Pr", "4e", 0.2348, 0.0622, 0.7489], ["Os", "2d", 0.5, 0, 0.5], ["O", "4e", 0.1661, 0.1917, 0.4556], ["O", "4e", 0.2636, 0.7154, 0.4517], ["O", "4e", 0.3448, 0.0248, 0.2566]], "relaxed_in": "r²SCAN", "starting_structure": "a calculated one from the Materials Project"}, "ground_state": {"method": "r²SCAN", "program": "our DFT code", "energy_above_hull_meV_per_atom": 0, "magnetic_order_without_4f_moments": "antiferromagnetic"}, "notes_on_the_results": {"notes": ["At Os the calculation gives a contact hyperfine field of size 102.0 T.", "By Löwdin's projections in our DFT code, Os's d orbitals hold 5.76 electrons, and dxy + dx²−y² − (dxz + dyz)/2 − dz² is 0.00, with z along the axis of Vzz. These counts move charge from anions to cations, so they compare only between sites with like neighbours, and to about 0.03 electron. A positive imbalance makes Vzz more positive, but uneven p orbitals, which aren't counted, often outweigh it.", "The remaining notes are on the crystal's structure and ground state.", "The ground state's band edges weren't searched for again with spin–orbit coupling, so its gap with that may be too wide.", "Without a U, the gap in r²SCAN of a compound with moments on an open d shell can be several times too narrow."]}, "run_times": {"this_property": ["Our DFT code, r²SCAN single point with electric field gradients (40 atoms, 96 k-points, spin-polarised): 7.1 min on 16 vCPUs (Intel Xeon).", "Our DFT code, r²SCAN single point (40 atoms, 96 k-points, spin-polarised): 96 s on 16 vCPUs (AMD EPYC).", "Together these used 2.3 vCPU-hours."]}}